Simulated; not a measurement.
{"formula": "NaAgCu2Se2", "space_group": "P-3m1", "property": "plasma frequency and Fermi velocity", "method": {"name": "r²SCAN", "program": "The DFT code and BoltzTraP2 26.3.1", "known_error": "In our tests on 28 metals, its plasma frequencies missed the measured ones by 13% in the median and were mostly too high, most of all in the magnets Fe and FeSn, at 1.7 and 2.6 times the measured."}, "notes": ["The remaining notes are on the crystal's structure and ground state.", "r²SCAN puts Cu's and Ag's filled d levels too high, so such a compound's gap is typically 0.6 to 1.1 eV too narrow, and can close."], "caution": "Some of these results are doubtful; see the notes after them.", "values": {"plasma_frequency_eV": null, "rms_fermi_velocity_1e5_m_per_s": null, "resistivity_times_mean_free_path_1e-16_ohm_m2": null}, "structure": {"cell": {"a": 4.086, "c": 7.81}, "sites": [["Na", "1a", 0, 0, 0], ["Ag", "1b", 0, 0, 0.5], ["Cu", "2d", "1/3", "2/3", 0.3058], ["Se", "2d", "1/3", "2/3", 0.7503]], "relaxed_in": "r²SCAN", "starting_structure": "a calculated one from the Alexandria database"}, "ground_state": {"method": "r²SCAN", "program": "dft", "energy_above_hull_meV_per_atom": 42, "magnetic_order": "none"}, "notes_on_the_results": {"notes": ["BoltzTraP2 interpolated the bands from 12562 irreducible k-points. The sums over the Fermi surface are at 300 K, without spin–orbit coupling. The plasma frequency is Drude's, unscreened. All electrons are taken to have one mean free path λ, which isn't calculated. Correlations that make electrons heavier are left out. The figures below failed a check, so they are only a guide, and aren't given as values.", "The plasma frequency is 0.36 eV in the ab plane and 0.16 along c, with a root mean square of 0.31. The root-mean-square velocity is 3.51 × 10⁵ m/s. On their own k-mesh, these sums have 0.006 states per eV and atom at the Fermi level.", "The resistivity times λ is 1700 × 10⁻¹⁶ Ω m² in the ab plane and 9000 along c, with a harmonic mean of 2300. A product of over 999 isn't given as a value, since it is only rough, and the k-mesh's noise can make it far too low.", "With under 0.02 states per eV and atom at the Fermi level the sums are unsure, since the k-meshes may miss or misjudge such small pockets of carriers.", "A plasma frequency under 0.2 eV may be mostly the k-mesh's noise."]}, "run_times": {"this_property": ["r²SCAN single point with band energies, 2 runs (6 atoms, 450 k-points): 13 s (bands at 98 k-points) and 19 s (bands at 234 k-points) on 4 vCPUs (Intel Xeon).", "r²SCAN single point with band energies, 18 runs (6 atoms, 450 k-points): from 8 s (bands at 572 k-points) to 34 s (bands at 1,571 k-points) on 16 vCPUs, summing to 4.8 min.", "BoltzTraP2, band interpolation and Boltzmann transport, 4 runs (6 atoms, 5 bands): from 2 s (98 irreducible k-points) to 17 s (1,598 irreducible k-points) on 4 vCPUs (AMD EPYC), summing to 25 s.", "BoltzTraP2, band interpolation and Boltzmann transport, 2 runs (6 atoms, 5 bands): 2.0 min (4,536 irreducible k-points) and 12 min (12,562 irreducible k-points) on 32 vCPUs.", "Together these used 8.7 vCPU-hours."]}}